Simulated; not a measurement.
{"material": "HfO2 with V on 3.12% of the cation sites and N on 1.56% of the anion sites, stress-free", "wanted": "its permittivity, stiffness and piezoelectric constants", "series": ["Fluorite oxides with 1 V on cation sites and 1 N on anion sites, in a cell of 32 formula units, stress-free: the host changes", "HfO2 with 1 X on cation sites and 1 N on anion sites, in a cell of 32 formula units, stress-free: the element X changes", "HfO2 with n V on cation sites and n N on anion sites, in a cell of 32 formula units, stress-free: the number n changes"], "method": "Plane-wave PAW DFT in our DFT code, at 0 K, in a neutral periodic cell of 32 formula units, Hf31VO63N, with a smooth cutoff centred at 570 eV (510 in HSE06). Structures were searched with the learned potential PET-MAD, and relaxed on the forces of r²SCAN+rVV10. The cations are in one fixed quasi-random arrangement. Vacancies and guest anions are on the lowest sites that a search of each stress-free phase found. The search for the tetragonal phase leans against forms in which Hf and Zr lose their eighth bond, so such a form can lie lower. The cell's edges are relaxed and its angles held, but for the monoclinic one. Values in r²SCAN, PBEsol, LDA and HSE06 are each relaxed again in that functional, on its own lattice. Gaps are between the last filled and the first empty level on four k-points that include Γ, after a search for lower electronic states. Optical permittivities and Born charges are by perturbation theory, on k-points that our DFT code refines. The ions' harmonic response, the stiffness and the Berry phases are by finite differences on the k-point (¼, ¼, ¼), and in HSE06 on those four points.", "definitions": "Permittivities are relative and at fixed strain, stiffnesses are at fixed field, and piezoelectric constants are the proper ones. All are those of one domain, with no part from moving walls, hopping defects or a change of phase. Axes 1, 2 and 3 are x, y and z, which lie along or near each cell's a, b and c. In the polar phase a is the long axis, and c points along the polarisation as counted from the fluorite structure. The tetragonal phase has a cell like the fluorite's, and its fourfold axis is that of its largest shift, which is usually a. d33f is along c, with the plane across it clamped. A mean is a third of the trace. The effective polar frequency is that at which one vibration with all the Born charges' strength would give the ions' part of the permittivity. The shifts are means along axis 3, for a field or a strain along it, and linearity is tested only there. Coordinations are Hoppe's effective ones.", "known_errors": ["Mean errors of r²SCAN+rVV10 against measurements at room temperature, with marks that were set beforehand: monoclinic and polar fluorites' static permittivity, 17% on 4 values (mark 25%); bulk yttria-stabilised zirconia's static permittivity, 21% on 4 values (mark 20%) and 44% on 1 change with doping, which misses; doped tetragonal and cubic films' static permittivity, 41% on 6 values (mark 25%), which misses; yttria-stabilised zirconia's optical permittivity, 9% on 1 value (mark 10%).", "For HfO2 and its alloys alone, the sizes were off by these amounts: static permittivity −31 to +145% (8 values).", "For ZrO2 and its alloys alone, the sizes were off by these amounts: static permittivity −11 to +27% (6 values); optical permittivity +9% (1 value).", "Laboratories differ by up to about half on these permittivities. Stiffnesses, piezoelectric constants, strained films and uncompensated vacancies weren't checked against measurements.", "Against denser k-meshes, in one or two doped cells, the semilocal permittivities, stiffnesses and e33 moved by 0.2% at most, and the shears' e by under 2%, but the one k-point splits tetragonal HfO2's two equal principal values by up to 6%.", "In 16 polar cells VASP, along our DFT code's patterns of shifts, differed on average by 2.9% in the ions' part of ε33, 3.7% in e33 and 0.6% in C33.", "In 3 doped hafnias, the standard deviation between two or three quasi-random arrangements was 0 to 2% in the monoclinic phase's mean static permittivity, 1 to 5% in the polar one's, 18 to 39% in the tetragonal one's and 7 to 43% in e33.", "In 5 doped zirconias, the standard deviation between two or three quasi-random arrangements was 0 to 1% in the monoclinic phase's mean static permittivity, 1 to 10% in the polar one's, 2 to 7% in the tetragonal one's and 3 to 32% in e33."], "doubts": ["Some of these results are doubtful; see the notes after them."], "phases": {"polar orthorhombic (Pca2₁)": {"mean_static_permittivity": {"r²SCAN+rVV10": 22.2, "r²SCAN": 22.7, "PBEsol": 24.0, "LDA": 22.2, "HSE06": 21.6}, "static_permittivity_11_22_33": {"r²SCAN+rVV10": [19.6, 23.8, 23.2], "r²SCAN": [19.9, 24.6, 23.6], "PBEsol": [21.1, 26.1, 24.7], "LDA": [19.7, 24.4, 22.4], "HSE06": [19.0, 23.2, 22.8]}, "mean_optical_permittivity": {"r²SCAN+rVV10": 4.84, "r²SCAN": 4.81, "PBEsol": 5.27, "LDA": 5.3, "HSE06": 4.49}, "e33_C_per_m2": {"r²SCAN+rVV10": -1.65, "r²SCAN": -1.41, "PBEsol": -1.72, "LDA": -1.67, "HSE06": -1.37}, "e31_C_per_m2": {"r²SCAN+rVV10": -2.3, "r²SCAN": -2.37, "PBEsol": -2.47, "LDA": -1.78, "HSE06": -2.31}, "e32_C_per_m2": {"r²SCAN+rVV10": -1.85, "r²SCAN": -1.7, "PBEsol": -1.94, "LDA": -1.63, "HSE06": -1.57}, "e15_C_per_m2": {"r²SCAN+rVV10": -0.42, "r²SCAN": -0.43, "PBEsol": -0.48, "LDA": -0.3, "HSE06": -0.44}, "e24_C_per_m2": {"r²SCAN+rVV10": 0.57, "r²SCAN": 0.59, "PBEsol": 0.56, "LDA": 0.7, "HSE06": 0.52}, "d33_pm_per_V": {"r²SCAN+rVV10": -2.3, "r²SCAN": -1.5, "PBEsol": -2.5, "LDA": -2.7, "HSE06": -1.5}, "d31_pm_per_V": {"r²SCAN+rVV10": -5.2, "r²SCAN": -5.9, "PBEsol": -6.5, "LDA": -2.9, "HSE06": -5.9}, "d32_pm_per_V": {"r²SCAN+rVV10": -2.3, "r²SCAN": -1.9, "PBEsol": -2.7, "LDA": -2.0, "HSE06": -1.6}, "d15_pm_per_V": {"r²SCAN+rVV10": -5.0, "r²SCAN": -5.1, "PBEsol": -6.8, "LDA": -3.3, "HSE06": -5.4}, "d24_pm_per_V": {"r²SCAN+rVV10": 6.0, "r²SCAN": 6.4, "PBEsol": 6.3, "LDA": 7.4, "HSE06": 5.5}, "d33f_pm_per_V": {"r²SCAN+rVV10": -4.28, "r²SCAN": -3.54, "PBEsol": -4.83, "LDA": -4.3, "HSE06": -3.38}, "C11_C22_C33_GPa": {"r²SCAN+rVV10": [361, 399, 396], "r²SCAN": [344, 402, 401], "PBEsol": [334, 376, 375], "LDA": [403, 408, 395], "HSE06": [339, 409, 406]}, "C23_C13_C12_GPa": {"r²SCAN+rVV10": [123, 98, 131], "r²SCAN": [127, 96, 127], "PBEsol": [116, 92, 120], "LDA": [133, 122, 158], "HSE06": [129, 93, 127]}, "C44_C55_C66_GPa": {"r²SCAN+rVV10": [94, 88, 135], "r²SCAN": [93, 84, 129], "PBEsol": [86, 79, 126], "LDA": [94, 95, 139], "HSE06": [95, 82, 128]}, "Hill_bulk_and_shear_moduli_GPa": {"r²SCAN+rVV10": [205, 114], "r²SCAN": [204, 112], "PBEsol": [191, 105], "LDA": [225, 116], "HSE06": [204, 112]}, "gap_eV": {"r²SCAN+rVV10": 2.37, "r²SCAN": 2.39, "PBEsol": 2.05, "LDA": 2.18, "HSE06": 3.94}, "lattice_constants_A": {"r²SCAN+rVV10": [5.236, 5.008, 5.039], "r²SCAN": [5.255, 5.021, 5.055], "PBEsol": [5.232, 5.008, 5.037], "LDA": [5.179, 4.966, 4.991], "HSE06": [5.255, 5.025, 5.058]}, "what_explains_them_in_r²SCAN+rVV10": {"volume_per_cation_site_A3": 33.04, "density_g_per_cm3": 10.377, "by_element": {"V": {"coordination": 3.8, "bond_A": 1.839, "bader_charge_e": 2.19, "mean_born_charge_e": 4.67, "shift_against_O_pm_per_MV_per_cm": 0.99, "shift_against_O_pm_per_percent_of_strain": -2.19}, "Hf": {"coordination": 6.7, "bond_A": 2.129, "bader_charge_e": 2.73, "mean_born_charge_e": 5.22, "shift_against_O_pm_per_MV_per_cm": 0.72, "shift_against_O_pm_per_percent_of_strain": -1.12}, "O": {"coordination": 3.4, "bond_A": 2.125, "bader_charge_e": -1.36, "mean_born_charge_e": -2.61}, "N": {"coordination": 1.0, "bond_A": 1.644, "bader_charge_e": -1.18, "mean_born_charge_e": -2.26, "shift_against_O_pm_per_MV_per_cm": -0.27, "shift_against_O_pm_per_percent_of_strain": -0.4}}, "largest_shear_stress_that_the_held_shape_leaves_GPa": 0.5, "anions'_mean_polar_shift_A": 0.279, "vacancies'_and_guest_anions'_sites": [{"what": "N", "bonded_sites": ["Hf", "Hf", "V"], "nearest_dopant_A": 2.0}], "effective_polar_frequency_per_cm": 304, "ions'_part_of_the_permittivity_33": {"linear": 18.4, "between fields of ±1 MV/cm": 18.4}, "with_the_ions_clamped": {"e33_C_per_m2": 0.64, "C33_GPa": 455}, "ions'_part_of_e33_C_per_m2": {"linear": -2.29, "between strains of ±0.5%": -2.3}}}, "tetragonal (P4₂/nmc)": {"mean_static_permittivity": {"r²SCAN+rVV10": 29.2, "r²SCAN": 29.2, "PBEsol": 29.5, "LDA": 28.9, "HSE06": 27.2}, "static_permittivity's_principal_values": {"r²SCAN+rVV10": [18.0, 32.8, 36.7], "r²SCAN": [17.9, 32.6, 37.2], "PBEsol": [19.3, 32.3, 37.0], "LDA": [19.5, 31.7, 35.5], "HSE06": [17.9, 29.8, 34.0]}, "mean_optical_permittivity": {"r²SCAN+rVV10": 4.82, "r²SCAN": 4.79, "PBEsol": 5.23, "LDA": 5.27, "HSE06": 4.48}, "Hill_bulk_and_shear_moduli_GPa": {"r²SCAN+rVV10": [202, 73]}, "gap_eV": {"r²SCAN+rVV10": 2.92, "r²SCAN": 2.93, "PBEsol": 2.57, "LDA": 2.56, "HSE06": 4.23}, "lattice_constants_A": {"r²SCAN+rVV10": [5.197, 5.048, 5.068], "r²SCAN": [5.22, 5.06, 5.082], "PBEsol": [5.19, 5.048, 5.071], "LDA": [5.131, 5.005, 5.028], "HSE06": [5.214, 5.061, 5.085]}, "share_of_Hf_and_Zr_with_eight_bonds_of_those_that_vacancies_allow": {"r²SCAN+rVV10": 0.35, "r²SCAN": 0.35, "PBEsol": 0.35, "LDA": 0.48, "HSE06": 0.32}, "what_explains_them_in_r²SCAN+rVV10": {"volume_per_cation_site_A3": 33.23, "density_g_per_cm3": 10.315, "by_element": {"V": {"coordination": 3.9, "bond_A": 1.771, "bader_charge_e": 2.22, "mean_born_charge_e": 4.69, "shift_against_O_pm_per_MV_per_cm": 0.83}, "Hf": {"coordination": 6.6, "bond_A": 2.129, "bader_charge_e": 2.73, "mean_born_charge_e": 5.25, "shift_against_O_pm_per_MV_per_cm": 1.3}, "O": {"coordination": 3.2, "bond_A": 2.118, "bader_charge_e": -1.36, "mean_born_charge_e": -2.62}, "N": {"coordination": 1.1, "bond_A": 1.698, "bader_charge_e": -1.34, "mean_born_charge_e": -2.56, "shift_against_O_pm_per_MV_per_cm": -0.16}}, "largest_shear_stress_that_the_held_shape_leaves_GPa": 0.9, "anions'_mean_tetragonal_shift_along_a_b_c_A": [0.31, 0.02, 0.03], "vacancies'_and_guest_anions'_sites": [{"what": "N", "bonded_sites": ["Hf", "Hf", "Hf", "V"], "nearest_dopant_A": 2.1}], "effective_polar_frequency_per_cm": 256, "ions'_part_of_the_permittivity_33": {"linear": 31.7, "between fields of ±1 MV/cm": 32.0}}}, "monoclinic (P2₁/c)": {"mean_static_permittivity": {"r²SCAN+rVV10": 17.9, "r²SCAN": 18.3, "PBEsol": 18.9, "LDA": 18.1, "HSE06": 17.5}, "static_permittivity's_principal_values": {"r²SCAN+rVV10": [14.9, 19.0, 19.9], "r²SCAN": [15.4, 19.2, 20.2], "PBEsol": [15.8, 20.0, 20.9], "LDA": [14.9, 19.3, 20.2], "HSE06": [15.1, 18.3, 19.2]}, "mean_optical_permittivity": {"r²SCAN+rVV10": 4.69, "r²SCAN": 4.66, "PBEsol": 5.08, "LDA": 5.12, "HSE06": 4.34}, "Hill_bulk_and_shear_moduli_GPa": {"r²SCAN+rVV10": [188, 101]}, "gap_eV": {"r²SCAN+rVV10": 2.53, "r²SCAN": 2.52, "PBEsol": 2.22, "LDA": 2.26, "HSE06": 3.96}, "lattice_constants_A": {"r²SCAN+rVV10": [5.258, 5.087, 5.172], "r²SCAN": [5.293, 5.111, 5.169], "PBEsol": [5.267, 5.093, 5.166], "LDA": [5.209, 5.044, 5.132], "HSE06": [5.3, 5.124, 5.161]}, "what_explains_them_in_r²SCAN+rVV10": {"angles_deg": [90.0, 90.0, 99.3], "volume_per_cation_site_A3": 34.13, "density_g_per_cm3": 10.044, "by_element": {"V": {"coordination": 3.0, "bond_A": 1.772, "bader_charge_e": 2.17, "mean_born_charge_e": 4.54, "shift_against_O_pm_per_MV_per_cm": 0.94}, "Hf": {"coordination": 6.7, "bond_A": 2.126, "bader_charge_e": 2.72, "mean_born_charge_e": 5.16, "shift_against_O_pm_per_MV_per_cm": 0.51}, "O": {"coordination": 3.4, "bond_A": 2.122, "bader_charge_e": -1.36, "mean_born_charge_e": -2.58}, "N": {"coordination": 1.0, "bond_A": 1.622, "bader_charge_e": -1.14, "mean_born_charge_e": -2.11, "shift_against_O_pm_per_MV_per_cm": 0.33}}, "largest_shear_stress_that_the_held_shape_leaves_GPa": 1.0, "vacancies'_and_guest_anions'_sites": [{"what": "N", "bonded_sites": ["Hf", "Hf", "V"], "nearest_dopant_A": 2.1}], "effective_polar_frequency_per_cm": 343, "ions'_part_of_the_permittivity_33": {"linear": 14.2, "between fields of ±1 MV/cm": 14.2}}}}, "changes": {"from": "HfO2, stress-free", "the polar phase's mean static permittivity": {"r²SCAN+rVV10": 1.3, "r²SCAN": 1.1, "PBEsol": 1.7, "LDA": 1.1, "HSE06": 0.8, "methods_agree_on_the_sign": "yes"}, "the polar phase's e33, in C/m²": {"r²SCAN+rVV10": -0.25, "r²SCAN": -0.14, "PBEsol": -0.38, "LDA": -0.2, "HSE06": -0.07, "methods_agree_on_the_sign": "yes"}, "the polar phase's d33 with its plane clamped, in pm/V": {"r²SCAN+rVV10": -0.86, "r²SCAN": -0.44, "PBEsol": -1.41, "LDA": -0.66, "HSE06": -0.27, "methods_agree_on_the_sign": "yes"}, "the tetragonal phase's mean static permittivity": {"r²SCAN+rVV10": -50.4, "r²SCAN": -92.9, "PBEsol": -55.9, "LDA": -27.3, "HSE06": -54.1, "methods_agree_on_the_sign": "yes"}, "the monoclinic phase's mean static permittivity": {"r²SCAN+rVV10": 0.6, "r²SCAN": 0.7, "PBEsol": 0.7, "LDA": 0.6, "HSE06": 0.5, "methods_agree_on_the_sign": "yes"}}, "r²SCAN+rVV10_structure_of_the_polar_phase": {"cell_A": [[10.472, 0.0, 0.0], [0.0, 10.017, 0.0], [0.0, 0.0, 10.078]], "fractional_positions": {"V": "0.9772 0.0082 0.9918", "Hf": "0.9830 0.9903 0.5009; 0.0133 0.7624 0.7562; 0.0187 0.7606 0.2473; 0.9836 0.4891 0.0003; 0.9846 0.4940 0.4998; 0.0164 0.2599 0.7496; 0.0154 0.2577 0.2544; 0.7638 0.9885 0.7506; 0.7701 0.9906 0.2455; 0.7369 0.7586 0.9981; 0.7338 0.7586 0.4990; 0.7663 0.4909 0.7492; 0.7674 0.4906 0.2508; 0.7328 0.2584 0.9988; 0.7344 0.2573 0.4998; 0.4850 0.9901 0.0003; 0.4836 0.9893 0.4999; 0.5147 0.7574 0.7501; 0.5178 0.7571 0.2501; 0.4847 0.4911 0.0013; 0.4835 0.4905 0.4996; 0.5161 0.2580 0.7489; 0.5172 0.2575 0.2507; 0.2646 0.9913 0.7523; 0.2674 0.9885 0.2519; 0.2340 0.7585 0.0021; 0.2316 0.7582 0.5031; 0.2650 0.4933 0.7504; 0.2655 0.4899 0.2499; 0.2378 0.2564 0.9966; 0.2338 0.2573 0.5010", "O": "0.8610 0.8513 0.8690; 0.8823 0.8541 0.6226; 0.8669 0.8529 0.3707; 0.8965 0.8669 0.1169; 0.9329 0.5885 0.8211; 0.8153 0.5886 0.5683; 0.9349 0.5883 0.3183; 0.8179 0.5901 0.0715; 0.8665 0.3530 0.8738; 0.8840 0.3554 0.6242; 0.8678 0.3538 0.3748; 0.8845 0.3499 0.1238; 0.9354 0.0864 0.8253; 0.8169 0.0900 0.5734; 0.9328 0.0900 0.3228; 0.8143 0.0848 0.0591; 0.6143 0.8935 0.8747; 0.6323 0.8941 0.6250; 0.6180 0.8948 0.3742; 0.6385 0.8915 0.1244; 0.6819 0.6584 0.8190; 0.5654 0.6604 0.5684; 0.6843 0.6584 0.3197; 0.5674 0.6594 0.0687; 0.6163 0.3938 0.8747; 0.6333 0.3940 0.6245; 0.6173 0.3937 0.3753; 0.6344 0.3946 0.1249; 0.6838 0.1597 0.8180; 0.5660 0.1597 0.5678; 0.6867 0.1599 0.3167; 0.5671 0.1589 0.0701; 0.3642 0.8556 0.8759; 0.3817 0.8544 0.6265; 0.3673 0.8519 0.3762; 0.3901 0.8555 0.1252; 0.4323 0.5892 0.8203; 0.3163 0.5888 0.5702; 0.4342 0.5867 0.3178; 0.3160 0.5876 0.0705; 0.3664 0.3551 0.8750; 0.3827 0.3545 0.6253; 0.3661 0.3536 0.3751; 0.3849 0.3531 0.1245; 0.4334 0.0898 0.8203; 0.3156 0.0875 0.5691; 0.4357 0.0883 0.3199; 0.3150 0.0881 0.0694; 0.1074 0.9012 0.8873; 0.1309 0.8955 0.6314; 0.1170 0.8945 0.3799; 0.1470 0.8798 0.1358; 0.1821 0.6641 0.8193; 0.0652 0.6610 0.5731; 0.1832 0.6567 0.3245; 0.0685 0.6533 0.0717; 0.1166 0.3952 0.8751; 0.1330 0.3946 0.6254; 0.1164 0.3933 0.3755; 0.1338 0.3824 0.1242; 0.1859 0.1643 0.8136; 0.0653 0.1599 0.5697; 0.1830 0.1588 0.3183", "N": "0.0579 0.1314 0.0594"}}, "notes_on_the_results": {"doubts": ["In every method the tetragonal cell has distorted with the cell's own period, and only 32 to 48% of the Hf and Zr that could have eight bonds keep them. That can halve its permittivity."]}, "run_times": ["one phase's search with PET-MAD, and its r²SCAN+rVV10 relaxations in our DFT code, 6 runs (96 atoms): 675 to 2,907 s each on 8 vCPUs (Intel Xeon).", "r²SCAN+rVV10 relaxations and responses to fields and strains, for 3 phases, in our DFT code (96 atoms): 4,270 s on 16 vCPUs (AMD EPYC).", "the phases relaxed again in r²SCAN, in our DFT code, with steps from PET-MAD (96 atoms): 388 s on 8 vCPUs (Intel Xeon).", "r²SCAN relaxations and responses to fields and strains, for 3 phases, in our DFT code (96 atoms): 5,938 s on 16 vCPUs (Intel Xeon).", "the phases relaxed again in PBEsol, in our DFT code, with steps from PET-MAD (96 atoms): 183 s on 8 vCPUs (AMD EPYC).", "PBEsol relaxations and responses to fields and strains, for 3 phases, in our DFT code (96 atoms): 3,208 s on 16 vCPUs (Intel Xeon).", "the phases relaxed again in LDA, in our DFT code, with steps from PET-MAD (96 atoms): 393 s on 8 vCPUs (Intel Xeon).", "LDA relaxations and responses to fields and strains, for 3 phases, in our DFT code (96 atoms): 1,829 s on 16 vCPUs (Intel Xeon 6975P-C).", "HSE06 relaxations and responses to fields and strains, for 3 phases, in our DFT code (96 atoms): 20,093 s on 16 vCPUs (AMD EPYC)."]}